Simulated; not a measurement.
{"formula": "K2SnSe3", "space_group": "P-1", "property": "orbital make-up of the electronic states", "method": {"name": "r²SCAN+rVV10, with Löwdin's projections of the states", "program": "our DFT code", "known_error": "In our tests on 61 crystals, our DFT code and VASP agreed within 0.05 eV on a centre and 1 point on a share nine times in ten, but another choice of orbitals often changes a share by 10 to 60% of itself, and typically moves a centre by 0.1 eV, or by 0.3 for an early metal's d and 0.7 for a metal's p."}, "notes": ["Our DFT code projects the states on free atoms' orbitals, made orthogonal by Löwdin's method, and our own script averages over energy, so counts and shares are approximate.", "A shell's centre is the mean energy of the middle 80% of its filled states, over all its element's atoms, and its marks are the means around their 10% and 90% points. Its count includes its share of the bonds, so a formally empty shell has one too.", "Energies are from the valence-band top, and states are counted down to −17 eV. A shell may have gaps between its marks, so its centre is a mean and needn't be a level. Weight in a distant band can pull a mark far out, and the centre too.", "The shares of the highest filled and the lowest empty state are means over any states that are degenerate with them. Those within 0.3 eV can differ, since a flatter band nearby can outweigh that state.", "The rest of the states lies in shells that aren't named, such as most elements' outer s, or in no orbital, as between the atoms. At the lowest empty state it is so large that the named shells are a poor description. Most metals' empty p shells aren't projected on, so their neighbours' counts and shares take in part of that weight.", "These states are calculated without spin–orbit coupling, which would split Se 4p and Sn 5p.", "The remaining notes are on the crystal's structure and ground state.", "A real form can lie above another if it is made at high pressure or temperature. DFT can also misrank two forms, as r²SCAN puts rutile above anatase, and hcp Co above bcc.", "The gap in r²SCAN+rVV10 is typically 20 to 30% too narrow, by our tests."], "caution": "The crystal's structure or ground state is in some doubt; see the notes after the results.", "structure": {"cell": {"a": 6.83, "b": 7.545, "c": 8.573, "alpha": 75.65, "beta": 75.42, "gamma": 67.86}, "sites": [["K", "2i", 0.1094, 0.2087, 0.1071], ["K", "2i", 0.3673, 0.5247, 0.3121], ["Sn", "2i", 0.3464, 0.065, 0.6908], ["Se", "2i", 0.1438, 0.4097, 0.7123], ["Se", "2i", 0.2698, 0.9448, 0.4578], ["Se", "2i", 0.3616, 0.8067, 0.9356]], "relaxed_in": "r²SCAN+rVV10", "starting_structure": "a calculated one from the Materials Project"}, "values": {"filled_shells": {"K 3p": {"electrons_per_atom": 6.0, "centre_eV": -12.98, "lower_mark_eV": -13.1, "upper_mark_eV": -12.8}, "Sn 5s": {"electrons_per_atom": 1.2, "centre_eV": -7.49, "lower_mark_eV": -12.9, "upper_mark_eV": -5.8}, "Sn 5p": {"electrons_per_atom": 2.1, "centre_eV": null, "lower_mark_eV": null, "upper_mark_eV": -1.8}, "Se 4p": {"electrons_per_atom": 4.8, "centre_eV": -1.26, "lower_mark_eV": -3.9, "upper_mark_eV": -0.2}}, "shares_within_0.3_eV_of_the_valence_band_top_percent": {"Se 4p": 97, "Sn 5p": 1, "the rest": 2}, "shares_within_0.3_eV_of_the_conduction_band_bottom_percent": {"Se 4p": 51, "Sn 5s": 30, "Sn 5p": 4, "the rest": 15}, "shares_of_the_highest_filled_state_percent": {"Se 4p": 96, "Sn 5p": 1, "Sn 5s": 1, "the rest": 2}, "shares_of_the_lowest_empty_state_percent": {"Se 4p": 37, "Sn 5s": 18, "the rest": 44}}, "ground_state": {"method": "r²SCAN+rVV10", "program": "our DFT code", "energy_above_hull_meV_per_atom": 8, "magnetic_order": "none"}, "notes_on_the_results": {"notes": ["Part of Sn 5p lies far down, among the s bands, which pull its lower mark down to −12.0 eV, and can pull its centre too, which comes out at −4.53 eV, so neither is given as a value.", "The highest energy at which K 3p holds most of the states is −12.68 eV, and the next band begins 0.45 eV above that.", "The remaining notes are on the crystal's structure and ground state.", "The crystal lies 8 meV per atom above another structure of this formula, one built by analogy with a form of K₂SnTe₃, in space group Cmce."]}, "run_times": {"this_property": ["Our DFT code, r²SCAN+rVV10 single point with density of states (12 atoms, 48 k-points, 504-point k-mesh for the density of states): 52 s on 16 vCPUs (AMD EPYC)."]}}